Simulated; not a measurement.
{"formula": "K2AgSb3O9", "space_group": "Pn-3", "property": "doping limits", "method": {"name": "r²SCAN supercells of the charged native defects, at one k-point, corrected for their size, and set against HSE06's band edges", "program": "VASP 6.6.1, with our DFT code for the band edges and the permittivity, and pydefect 0.10.1 for the correction", "known_error": "Where two crystals' limits differed by 0.75 eV or more, the one with the lower value had reached the higher measured carrier density in 26 of 26 p-type pairs, mostly against three oxides, and 36 of 47 n-type ones, and in wide gaps the limits can be too hopeful by 0.7 eV or more."}, "notes": ["A limit is the Fermi level at which the first of these native defects costs nothing, and says nothing of whether a dopant dissolves or is shallow.", "The remaining notes are on the crystal's structure and ground state.", "r²SCAN puts Cu's and Ag's filled d levels too high, so such a compound's gap is typically 0.8 to 1.5 eV too narrow, and can close.", "With spin–orbit coupling a gap in r²SCAN is usually too narrow, so it needn't be nearer the real one than the gap without."], "caution": "Some of these results are doubtful; see the notes after them.", "structure": {"origin_choice": 2, "cell": {"a": 9.528}, "sites": [["K", "8e", 0.3976, 0.3976, 0.3976], ["Ag", "4b", 0, 0, 0], ["Sb", "12g", 0.0912, 0.75, 0.25], ["O", "12f", 0.612, 0.25, 0.25], ["O", "24h", 0.0393, 0.0897, 0.7506]], "relaxed_in": "r²SCAN", "starting_structure": "a guess, made by putting other elements into another crystal's structure, and relaxing or resizing it with learned potentials"}, "values": {"host_band_gap_eV": 2.92, "p_type_limit_above_valence_band_eV": 0.48, "n_type_limit_below_conduction_band_eV": 0.87, "growth_for_these_limits": "the best for each doping", "are_only_lower_bounds": true}, "ground_state": {"method": "r²SCAN", "program": "our DFT code", "energy_above_hull_meV_per_atom": 0, "magnetic_order": "none"}, "notes_on_the_results": {"notes": ["The limits are from vacancies of K, Ag, Sb and O; interstitial K, Ag, Sb and O; the antisites O on K, O on Ag, O on Sb, K on O, Ag on O, Sb on O, Sb on K, Sb on Ag and Ag on Sb. Net charges are in brackets, with any spin. With its electrons paired, each is taken at its usual charges, or, if it has none, at growing charges of both signs, up to one that is too great for it, and beyond 4 only as far as its ions' full charges lead. Unpaired electrons are tried where one of those states has a level for them. A listed state needn't be the defect's stable one anywhere in the gap, and at a high charge may include carriers that the host traps beside it. The supercell has 60 atoms, and its images lie 9.5 Å apart. There, at one mean-value k-point, away from Γ, VASP relaxed 129 defect structures with PBEsol, and then, with r²SCAN, each defect's best at each charge that it held. A relaxation stops, often at its first step in the second functional, once it is predicted to gain under 4 meV more in the first or 8 meV in the second, and that gain is counted. One that runs out of steps may have up to 50 meV left. The size correction (after Kumagai and Oba) uses a static permittivity of 9.4.", "Aligned by the mean electrostatic potential, HSE06's valence-band top lies 0.93 eV below r²SCAN's, and its conduction-band bottom 0.31 eV above r²SCAN's, whose gap is 1.67 eV with the supercell's settings. These values leave out spin–orbit coupling, which narrows the ground state's gap by 0.10 eV. The chemical potentials are bounded by the crystal's competing phases, calculated in our DFT code with r²SCAN at 0 K, and by O₂ at 1000 K and 1 bar, with free energies from CODATA and the NIST-JANAF tables. Any lower form of its own formula is ignored.", "p-type limit: 0.48 eV, counted from the valence-band top into the gap. With the Fermi level there, Sb on Ag (2+) costs nothing. This is in the growth that favours p-type doping most, with chemical potentials, counted from the elements at 0 K, of −3.12 eV for K, 0.00 eV for Ag, −2.51 eV for Sb and −1.10 eV for O, in equilibrium with elemental Ag, O₂ gas at 1000 K and 1 bar and solid KSbO₃ from the Materials Project.", "In that growth, with the Fermi level at the valence-band top, the formation energies, in the order in which the donors would pin it, are −0.96 eV for Sb on Ag (2+), −0.93 eV for Sb on K (2+), −0.26 eV for interstitial Ag (+), −0.79 eV for interstitial Sb (3+), −0.36 eV for the O vacancy (2+), 0.01 eV for Ag on O (3+), 0.04 eV for interstitial K (+), 0.52 eV for K on O (3+), 1.65 eV for Sb on O (5+), 0.78 eV for interstitial Sb (2+, spin 1/2), 1.88 eV for Sb on O (4+, spin 1/2), 0.52 eV for Sb on Ag (+, spin 1/2), 1.20 eV for Ag on O (2+, spin 1/2), 2.11 eV for Sb on O (3+), 1.71 eV for K on O (2+, spin 1/2), 1.13 eV for the O vacancy (+, spin 1/2), 3.35 eV for Sb on O (2+, spin 1/2), 2.12 eV for Ag on O (+), 2.54 eV for K on O (+), 3.42 eV for O on K (+), 5.39 eV for Sb on O (+) and 10.93 eV for O on Sb (+). Sb on Ag (2+) has 6 O at 2.27 to 2.51 Å, where Ag had 6 O at 2.55 Å, and lies 0.4 Å off the site.", "n-type limit: 0.87 eV, counted from the conduction-band bottom into the gap. With the Fermi level there, the K vacancy (−) costs nothing. This is in the growth that favours n-type doping most, with chemical potentials, counted from the elements at 0 K, of −3.12 eV for K, 0.00 eV for Ag, −1.86 eV for Sb and −1.32 eV for O, in equilibrium with elemental Ag, solid KSbO₃ from the Materials Project and solid SbO₂ from the Materials Project.", "In that growth, with the Fermi level at the conduction-band bottom, the formation energies, in the order in which the acceptors would pin it, are −0.87 eV for the K vacancy (−), −0.75 eV for the Ag vacancy (−), 0.84 eV for O on K (2−, spin 1/2), 1.59 eV for O on K (3−), 1.81 eV for interstitial O (2−), 4.11 eV for Ag on Sb (3−, spin 1/2), 5.76 eV for Ag on Sb (4−), 7.28 eV for the Sb vacancy (5−), 1.48 eV for interstitial O (−, spin 1/2), 6.56 eV for the Sb vacancy (4−, spin 1/2), 2.25 eV for O on K (−), 7.35 eV for Ag on O (3−), 8.56 eV for O on Sb (3−), 6.15 eV for Ag on O (2−, spin 1/2), 3.13 eV for O on Ag (−), 8.25 eV for O on Sb (2−, spin 1/2), 4.70 eV for Ag on O (−), 5.09 eV for K on O (−), 5.71 eV for Sb on O (−) and 9.48 eV for O on Sb (−, spin 1). Where a defect costs more at a greater charge, by these energies it never takes that charge with the Fermi level in the gap. For O on Sb (5−) and O on Sb (7−) there is only a rough estimate from PBEsol, by which each would pin the Fermi level later. Around the K vacancy (−), its 6 nearest O (at first 2.68 to 2.85 Å away) move by under 0.05 Å on average.", "HSE06 often falls short in a gap this wide. DD-RSH-CAM, a hybrid whose exact exchange follows the crystal's screening in r²SCAN, puts the band edges 4.9 eV apart, by our DFT code and without spin–orbit coupling. In oxides that is often 0.5 eV or more too wide. With its edges in place of HSE06's, the same defects would give a p-type limit of 1.98 eV and an n-type limit of 1.36 eV. In our tests on four oxides and nitrides, published n-type limits lay within about 0.2 eV of DD-RSH-CAM's, and three p-type ones between the two hybrids'.", "Interstitial Sb (5+), interstitial Sb (4+), O on K (3+), O on Ag (+), O on Sb (3+), O on Sb (2+), K on O (4+), Ag on O (4+), Sb on O (7+), Sb on O (6+), Sb on K (4+), Sb on K (3+), Sb on Ag (4+) and Sb on Ag (3+) are left out, since each doesn't hold that charge here, and takes electrons from the valence band or from distant atoms. O on Ag (3−), O on Ag (2−), K on O (3−), K on O (2−), Sb on O (3−) and Sb on O (2−) are left out, since each doesn't hold that charge here, and gives electrons to the conduction band or to distant atoms. O on K (2+) is left out, since it gave no energy, so a limit may in truth lie deeper in the gap. Whether a defect holds a charge was tested only in PBEsol or r²SCAN, so a state that is left out might be held with the Fermi level between r²SCAN's band edge and HSE06's. The p-type limit lies beyond r²SCAN's own band edge, so such a state could pin the Fermi level sooner. Ag on K wasn't calculated, being neutral at the ions' usual charges. But such an added ion may take another charge, so a limit may be too hopeful. One of the runs for O on Ag (3−) gave no usable energy, so a cheaper form may have been missed. A hole or an electron in a wide orbital that is made of a band's own states is taken to move with that band's edge from r²SCAN to HSE06. The formation energies above include that change, which is 1.86 eV for O on Sb (+).", "A self-trapped hole in the perfect crystal, which isn't counted here, costs nothing with the Fermi level 0.88 eV above the valence-band top, so by this method it pins the Fermi level there first.", "The remaining notes are on the crystal's structure and ground state.", "The ground state's band edges weren't searched for again with spin–orbit coupling, so its gap with that may be too wide."]}, "run_times": {"this_property": ["Our DFT code, r²SCAN single point (60 atoms, 3×3×3 k-mesh): 11 s on 16 vCPUs (Intel Xeon).", "Our DFT code, HSE06 single point (60 atoms, 2×2×2 k-mesh): 3.0 min on 32 vCPUs (Intel Xeon).", "Our DFT code, r²SCAN single point with band energies (60 atoms, 3×3×3 k-mesh, bands at 4 k-points): 13 s on 16 vCPUs (Intel Xeon).", "Our DFT code, r²SCAN DFPT Γ-point phonons, permittivity and Born charges with their ground state (60 atoms, 3×3×3 k-mesh, further k-points of its own for the field's response): 6.6 min on 16 vCPUs (Intel Xeon).", "pydefect, finite-size charge corrections, 170 runs: 1 to 4 s each on 4 vCPUs, summing to 6.0 min.", "Our DFT code, r²SCAN DFPT permittivity and Born charges with their ground state (60 atoms, 3×3×3 k-mesh, further k-points of its own for the field's response): 2.8 min on 16 vCPUs (Intel Xeon).", "Our DFT code, RPA@r²SCAN dielectric matrix at one q-point with its ground state (60 atoms, 1 k-point, 3,609 empty bands, 100 eV screening cutoff): 4.2 min on 16 vCPUs (Intel Xeon).", "Our DFT code, DD-RSH-CAM single point (60 atoms, 2×2×2 k-mesh): 3.8 min on 32 vCPUs (Intel Xeon).", "Its runs, timed or not, include those on the perfect crystal, and any on an element, but not those behind its hull of competing phases."]}}